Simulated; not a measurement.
{"material": "amorphous Be₀.₆La₀.₄O₁.₂ on 4H-SiC", "family": "amorphous insulators on GaN and silicon carbide", "design": {"channel": "4H-SiC", "host": "Be", "guest": "La", "share": 0.4, "nitrogen": 0}, "what": "one periodic stack of amorphous Be₀.₆La₀.₄O₁.₂ and 4H-SiC(0001), with two interfaces", "formula": "Be30La20C120H24O72Si120", "method": "Quenched from the melt with the learned potential PET-MAD, and partly relaxed in r²SCAN with the channel's inner planes held. The barriers use this stack's line-up, HSE06 edges for the channel, and dielectric-dependent PBE0 edges for the vibrating glass. The channel is two mirrored halves, whose backs are capped with hydrogen and face each other across a gap.", "check_against_measurements": {"summary": "Barriers for holes were compared with 18 photoemission values from three groups, mostly of simple oxides on GaN. A change of insulator within one group's values was 0.63 eV off, against 1.03 eV for predicting no change, but among the metal oxides alone it was hardly better than predicting no change. Barriers for electrons failed the same check (1.6 eV off, no better than no change), and oxynitrides, the interface's own dipole and the other properties are unchecked.", "properties": {"barrier for holes": {"bar": "missed, with an error in a change of 0.63 eV, where 0.5 was allowed and predicting no change gives 1.03", "least_change_taken_as_resolved": "0.65 eV"}}, "failed": {"barrier for electrons": "an error in a change of 1.63 eV, against a bar of 0.50 and 1.60 for predicting no change"}}, "known_limit": "Against 12 measured cases on GaN and SiC, ten of this method's conduction edges were within about 0.8 eV, as often high as low. MgO's was about 3 eV too low, and that of an oxide of Al and Ti 1.5 eV too high. So a change in the barrier for electrons between insulators was no better than predicting none.", "caveats": ["By our own rule, a cell is partly crystallised if its cations' strongest Bragg peak is over half a perfect crystal's. Glassy ones have 0.15 to 0.4 of it, and some lie between.", "The hybrid's gaps of these glasses can miss those of real films by about 2 eV either way. Silica's is 9.9 eV against a measured 8.9 (Afanas'ev and Stesmans, 2000), and MgO's barriers on GaN are 2.3 eV for holes and 0.1 for electrons, against a measured 1.2 and 2.8 (Supardan and colleagues, 2019)."], "quench_ps": 13.8, "partly_crystallised": false, "strongest_bragg_peak_of_the_cations": 0.143, "barriers_ev": {"electrons": 0.552, "holes": 2.458}, "r2scan_gap_at_one_k_point_ev": 2.262, "largest_force_left_ev_angstrom": 0.094, "structure_from_learned_potential": {"lattice_angstrom": [[9.228, 5.328, 0.0], [-9.228, 5.328, 0.0], [0.0, 0.0, 45.113]], "sites_fractional": [["Si", 0.0012, 0.5, 0.606], ["Si", 0.1716, 0.8366, 0.607], ["Si", 0.9987, 0.0006, 0.6061], ["Si", 0.163, 0.3355, 0.6076], ["Si", 0.3367, 0.6674, 0.6063], ["Si", 0.3373, 0.1715, 0.6084], ["Si", 0.5001, 0.4992, 0.6061], ["Si", 0.6624, 0.8292, 0.6078], ["Si", 0.5006, 0.9993, 0.607], ["Si", 0.674, 0.3433, 0.6092], ["Si", 0.8439, 0.6714, 0.6066], ["Si", 0.8347, 0.1664, 0.607], ["C", 0.1693, 0.668, 0.5936], ["C", 0.3359, 0.0041, 0.5939], ["C", 0.1685, 0.1702, 0.5944], ["C", 0.3321, 0.4991, 0.5933], ["C", 0.5006, 0.8339, 0.5923], ["C", 0.5037, 0.3349, 0.5938], ["C", 0.6704, 0.6664, 0.5942], ["C", 0.8297, 0.9974, 0.5932], ["C", 0.6681, 0.1703, 0.5953], ["C", 0.8374, 0.5032, 0.5925], ["C", 0.0054, 0.8382, 0.5928], ["C", 0.9993, 0.3333, 0.5925], ["Si", 0.1671, 0.667, 0.5516], ["Si", 0.3336, 0.0009, 0.5518], ["Si", 0.1673, 0.1676, 0.552], ["Si", 0.3325, 0.4994, 0.5514], ["Si", 0.5003, 0.8336, 0.5512], ["Si", 0.5009, 0.3334, 0.5518], ["Si", 0.6675, 0.6667, 0.5518], ["Si", 0.832, 0.9991, 0.5516], ["Si", 0.6669, 0.1676, 0.5523], ["Si", 0.8335, 0.5002, 0.5513], ["Si", 0.0009, 0.8341, 0.5513], ["Si", 0.9998, 0.3331, 0.5512], ["C", 0.1667, 0.5, 0.5378], ["C", 0.3333, 0.8333, 0.5378], ["C", 0.1667, 1.0, 0.5378], ["C", 0.3333, 0.3333, 0.5378], ["C", 0.5, 0.6667, 0.5378], ["C", 0.5, 0.1667, 0.5378], ["C", 0.6667, 0.5, 0.5378], ["C", 0.8333, 0.8333, 0.5378], ["C", 0.6667, 1.0, 0.5378], ["C", 0.8333, 0.3333, 0.5378], ["C", 0.0, 0.6667, 0.5378], ["C", 0.0, 0.1667, 0.5378], ["Si", 0.1667, 0.5, 0.4958], ["Si", 0.3333, 0.8333, 0.4958], ["Si", 0.1667, 1.0, 0.4958], ["Si", 0.3333, 0.3333, 0.4958], ["Si", 0.5, 0.6667, 0.4958], ["Si", 0.5, 0.1667, 0.4958], ["Si", 0.6667, 0.5, 0.4958], ["Si", 0.8333, 0.8333, 0.4958], ["Si", 0.6667, 1.0, 0.4958], ["Si", 0.8333, 0.3333, 0.4958], ["Si", 0.0, 0.6667, 0.4958], ["Si", 0.0, 0.1667, 0.4958], ["C", 0.1667, 0.6667, 0.4818], ["C", 0.3333, 0.0, 0.4818], ["C", 0.1667, 0.1667, 0.4818], ["C", 0.3333, 0.5, 0.4818], ["C", 0.5, 0.8333, 0.4818], ["C", 0.5, 0.3333, 0.4818], ["C", 0.6667, 0.6667, 0.4818], ["C", 0.8333, 0.0, 0.4818], ["C", 0.6667, 0.1667, 0.4818], ["C", 0.8333, 0.5, 0.4818], ["C", 0.0, 0.8333, 0.4818], ["C", 0.0, 0.3333, 0.4818], ["Si", 0.1667, 0.6667, 0.44], ["Si", 0.3333, 0.0, 0.44], ["Si", 0.1667, 0.1667, 0.44], ["Si", 0.3333, 0.5, 0.44], ["Si", 0.5, 0.8333, 0.44], ["Si", 0.5, 0.3333, 0.44], ["Si", 0.6667, 0.6667, 0.44], ["Si", 0.8333, 0.0, 0.44], ["Si", 0.6667, 0.1667, 0.44], ["Si", 0.8333, 0.5, 0.44], ["Si", 0.0, 0.8333, 0.44], ["Si", 0.0, 0.3333, 0.44], ["C", 1.0, 0.5, 0.4262], ["C", 0.1667, 0.8333, 0.4262], ["C", 0.0, 0.0, 0.4262], ["C", 0.1667, 0.3333, 0.4262], ["C", 0.3333, 0.6667, 0.4262], ["C", 0.3333, 0.1667, 0.4262], ["C", 0.5, 0.5, 0.4262], ["C", 0.6667, 0.8333, 0.4262], ["C", 0.5, 1.0, 0.4262], ["C", 0.6667, 0.3333, 0.4262], ["C", 0.8333, 0.6667, 0.4262], ["C", 0.8333, 0.1667, 0.4262], ["Si", 1.0, 0.5, 0.3842], ["Si", 0.1667, 0.8333, 0.3842], ["Si", 0.0, 0.0, 0.3842], ["Si", 0.1667, 0.3333, 0.3842], ["Si", 0.3333, 0.6667, 0.3842], ["Si", 0.3333, 0.1667, 0.3842], ["Si", 0.5, 0.5, 0.3842], ["Si", 0.6667, 0.8333, 0.3842], ["Si", 0.5, 1.0, 0.3842], ["Si", 0.6667, 0.3333, 0.3842], ["Si", 0.8333, 0.6667, 0.3842], ["Si", 0.8333, 0.1667, 0.3842], ["C", 0.1667, 0.6667, 0.3702], ["C", 0.3333, 0.0, 0.3702], ["C", 0.1667, 0.1667, 0.3702], ["C", 0.3333, 0.5, 0.3702], ["C", 0.5, 0.8333, 0.3702], ["C", 0.5, 0.3333, 0.3702], ["C", 0.6667, 0.6667, 0.3702], ["C", 0.8333, 0.0, 0.3702], ["C", 0.6667, 0.1667, 0.3702], ["C", 0.8333, 0.5, 0.3702], ["C", 0.0, 0.8333, 0.3702], ["C", 0.0, 0.3333, 0.3702], ["H", 0.1667, 0.6667, 0.3465], ["H", 0.3333, 0.0, 0.3465], ["H", 0.1667, 0.1667, 0.3465], ["H", 0.3333, 0.5, 0.3465], ["H", 0.5, 0.8333, 0.3465], ["H", 0.5, 0.3333, 0.3465], ["H", 0.6667, 0.6667, 0.3465], ["H", 0.8333, 0.0, 0.3465], ["H", 0.6667, 0.1667, 0.3465], ["H", 0.8333, 0.5, 0.3465], ["H", 0.0, 0.8333, 0.3465], ["H", 0.0, 0.3333, 0.3465], ["Si", 0.9979, 0.4998, 0.9998], ["Si", 0.1671, 0.8345, 0.9994], ["Si", 0.0046, 0.0006, 0.9977], ["Si", 0.172, 0.3364, 0.0006], ["Si", 0.3356, 0.6629, 0.9995], ["Si", 0.3314, 0.1646, 0.0023], ["Si", 0.5025, 0.4998, 0.0018], ["Si", 0.6638, 0.8337, 0.9981], ["Si", 0.5003, 0.0032, 0.9996], ["Si", 0.6682, 0.3339, 0.0007], ["Si", 0.8318, 0.6678, 0.9996], ["Si", 0.8359, 0.1724, 0.9975], ["C", 0.1679, 0.6666, 0.0121], ["C", 0.3327, 0.9986, 0.0146], ["C", 0.1654, 0.1667, 0.0141], ["C", 0.336, 0.5007, 0.0153], ["C", 0.4986, 0.8339, 0.0131], ["C", 0.5011, 0.3317, 0.0143], ["C", 0.667, 0.6695, 0.0138], ["C", 0.8358, 0.0026, 0.0108], ["C", 0.6694, 0.1676, 0.0135], ["C", 0.8333, 0.5013, 0.0142], ["C", 0.0008, 0.8343, 0.0134], ["C", 0.0021, 0.3347, 0.0131], ["Si", 0.1669, 0.6668, 0.0552], ["Si", 0.333, 0.9992, 0.0561], ["Si", 0.1656, 0.1662, 0.0559], ["Si", 0.3338, 0.5004, 0.0564], ["Si", 0.4998, 0.8333, 0.0553], ["Si", 0.5004, 0.333, 0.0562], ["Si", 0.6669, 0.6678, 0.0557], ["Si", 0.834, 0.0007, 0.0545], ["Si", 0.6675, 0.1667, 0.0556], ["Si", 0.8334, 0.5003, 0.0559], ["Si", 0.0002, 0.8338, 0.0554], ["Si", 0.9999, 0.3332, 0.0554], ["C", 0.1667, 0.5, 0.0696], ["C", 0.3333, 0.8333, 0.0696], ["C", 0.1667, 1.0, 0.0696], ["C", 0.3333, 0.3333, 0.0696], ["C", 0.5, 0.6667, 0.0696], ["C", 0.5, 0.1667, 0.0696], ["C", 0.6667, 0.5, 0.0696], ["C", 0.8333, 0.8333, 0.0696], ["C", 0.6667, 1.0, 0.0696], ["C", 0.8333, 0.3333, 0.0696], ["C", 0.0, 0.6667, 0.0696], ["C", 0.0, 0.1667, 0.0696], ["Si", 0.1667, 0.5, 0.1116], ["Si", 0.3333, 0.8333, 0.1116], ["Si", 0.1667, 1.0, 0.1116], ["Si", 0.3333, 0.3333, 0.1116], ["Si", 0.5, 0.6667, 0.1116], ["Si", 0.5, 0.1667, 0.1116], ["Si", 0.6667, 0.5, 0.1116], ["Si", 0.8333, 0.8333, 0.1116], ["Si", 0.6667, 1.0, 0.1116], ["Si", 0.8333, 0.3333, 0.1116], ["Si", 0.0, 0.6667, 0.1116], ["Si", 0.0, 0.1667, 0.1116], ["C", 0.1667, 0.6667, 0.1256], ["C", 0.3333, 0.0, 0.1256], ["C", 0.1667, 0.1667, 0.1256], ["C", 0.3333, 0.5, 0.1256], ["C", 0.5, 0.8333, 0.1256], ["C", 0.5, 0.3333, 0.1256], ["C", 0.6667, 0.6667, 0.1256], ["C", 0.8333, 0.0, 0.1256], ["C", 0.6667, 0.1667, 0.1256], ["C", 0.8333, 0.5, 0.1256], ["C", 0.0, 0.8333, 0.1256], ["C", 0.0, 0.3333, 0.1256], ["Si", 0.1667, 0.6667, 0.1674], ["Si", 0.3333, 0.0, 0.1674], ["Si", 0.1667, 0.1667, 0.1674], ["Si", 0.3333, 0.5, 0.1674], ["Si", 0.5, 0.8333, 0.1674], ["Si", 0.5, 0.3333, 0.1674], ["Si", 0.6667, 0.6667, 0.1674], ["Si", 0.8333, 0.0, 0.1674], ["Si", 0.6667, 0.1667, 0.1674], ["Si", 0.8333, 0.5, 0.1674], ["Si", 0.0, 0.8333, 0.1674], ["Si", 0.0, 0.3333, 0.1674], ["C", 1.0, 0.5, 0.1813], ["C", 0.1667, 0.8333, 0.1813], ["C", 0.0, 0.0, 0.1813], ["C", 0.1667, 0.3333, 0.1813], ["C", 0.3333, 0.6667, 0.1813], ["C", 0.3333, 0.1667, 0.1813], ["C", 0.5, 0.5, 0.1813], ["C", 0.6667, 0.8333, 0.1813], ["C", 0.5, 1.0, 0.1813], ["C", 0.6667, 0.3333, 0.1813], ["C", 0.8333, 0.6667, 0.1813], ["C", 0.8333, 0.1667, 0.1813], ["Si", 1.0, 0.5, 0.2232], ["Si", 0.1667, 0.8333, 0.2232], ["Si", 0.0, 0.0, 0.2232], ["Si", 0.1667, 0.3333, 0.2232], ["Si", 0.3333, 0.6667, 0.2232], ["Si", 0.3333, 0.1667, 0.2232], ["Si", 0.5, 0.5, 0.2232], ["Si", 0.6667, 0.8333, 0.2232], ["Si", 0.5, 1.0, 0.2232], ["Si", 0.6667, 0.3333, 0.2232], ["Si", 0.8333, 0.6667, 0.2232], ["Si", 0.8333, 0.1667, 0.2232], ["C", 0.1667, 0.6667, 0.2372], ["C", 0.3333, 0.0, 0.2372], ["C", 0.1667, 0.1667, 0.2372], ["C", 0.3333, 0.5, 0.2372], ["C", 0.5, 0.8333, 0.2372], ["C", 0.5, 0.3333, 0.2372], ["C", 0.6667, 0.6667, 0.2372], ["C", 0.8333, 0.0, 0.2372], ["C", 0.6667, 0.1667, 0.2372], ["C", 0.8333, 0.5, 0.2372], ["C", 0.0, 0.8333, 0.2372], ["C", 0.0, 0.3333, 0.2372], ["H", 0.1667, 0.6667, 0.2609], ["H", 0.3333, 0.0, 0.2609], ["H", 0.1667, 0.1667, 0.2609], ["H", 0.3333, 0.5, 0.2609], ["H", 0.5, 0.8333, 0.2609], ["H", 0.5, 0.3333, 0.2609], ["H", 0.6667, 0.6667, 0.2609], ["H", 0.8333, 0.0, 0.2609], ["H", 0.6667, 0.1667, 0.2609], ["H", 0.8333, 0.5, 0.2609], ["H", 0.0, 0.8333, 0.2609], ["H", 0.0, 0.3333, 0.2609], ["Be", 0.0033, 0.1618, 0.6545], ["O", 0.7954, 0.0717, 0.8431], ["O", 0.3619, 0.4628, 0.9185], ["O", 0.9124, 0.4609, 0.7395], ["La", 0.3319, 0.0217, 0.6899], ["O", 0.2877, 0.1023, 0.7399], ["O", 0.5707, 0.0473, 0.8112], ["O", 0.8418, 0.1987, 0.9604], ["O", 0.0247, 0.7762, 0.8711], ["O", 0.8417, 0.3921, 0.9157], ["La", 0.3839, 0.842, 0.9301], ["Be", 0.9427, 0.3494, 0.724], ["O", 0.0764, 0.2428, 0.8366], ["O", 0.7683, 0.7486, 0.8445], ["Be", 0.2126, 0.3382, 0.8548], ["O", 0.2452, 0.0234, 0.9173], ["Be", 0.4453, 0.8123, 0.721], ["O", 0.1319, 0.3299, 0.6445], ["Be", 0.4971, 0.6454, 0.6578], ["O", 0.7936, 0.7658, 0.8985], ["O", 0.9932, 0.4913, 0.6426], ["O", 0.6612, 0.6118, 0.7289], ["O", 0.9947, 0.0009, 0.863], ["Be", 0.3121, 0.5737, 0.8076], ["O", 0.0371, 0.4183, 0.6961], ["Be", 0.8198, 0.3453, 0.9505], ["O", 0.1287, 0.7118, 0.7146], ["O", 0.4952, 0.6272, 0.6917], ["O", 0.3516, 0.3232, 0.8547], ["O", 0.6749, 0.3346, 0.9638], ["Be", 0.0313, 0.7956, 0.6595], ["O", 0.3758, 0.8485, 0.7477], ["Be", 0.5046, 0.337, 0.8585], ["O", 0.5952, 0.1386, 0.7075], ["La", 0.7495, 0.245, 0.875], ["Be", 0.6471, 0.7302, 0.7077], ["O", 0.876, 0.4389, 0.8428], ["O", 0.1316, 0.8196, 0.766], ["O", 0.5134, 0.61, 0.8681], ["Be", 0.4656, 0.4891, 0.8396], ["O", 0.6189, 0.3055, 0.7652], ["O", 0.8844, 0.6781, 0.6423], ["O", 0.6005, 0.842, 0.7291], ["Be", 0.9094, 0.8295, 0.87], ["O", 0.2283, 0.4708, 0.8714], ["O", 0.4351, 0.3487, 0.6938], ["Be", 0.1852, 0.007, 0.9507], ["O", 0.521, 0.2429, 0.8807], ["O", 0.4179, 0.8503, 0.6901], ["O", 0.4878, 0.9766, 0.643], ["Be", 0.8541, 0.5185, 0.6561], ["O", 0.4188, 0.7356, 0.8054], ["Be", 0.4576, 0.4918, 0.7126], ["O", 0.3395, 0.6413, 0.9627], ["O", 0.06, 0.8984, 0.6863], ["Be", 0.1689, 0.9915, 0.764], ["O", 0.8279, 0.6677, 0.9639], ["La", 0.5897, 0.7036, 0.7729], ["La", 0.4059, 0.2987, 0.7814], ["Be", 0.0918, 0.3368, 0.8087], ["O", 0.5985, 0.9478, 0.898], ["O", 0.8354, 0.2295, 0.7921], ["La", 0.9576, 0.6699, 0.9263], ["O", 0.6995, 0.3813, 0.6447], ["La", 0.0869, 0.3958, 0.9242], ["La", 0.6291, 0.0788, 0.7567], ["Be", 0.9366, 0.2225, 0.7693], ["O", 0.2276, 0.0584, 0.7991], ["O", 0.4826, 0.4954, 0.6425], ["O", 0.602, 0.4587, 0.8355], ["O", 0.0159, 0.9808, 0.7559], ["Be", 0.9511, 0.9554, 0.6791], ["O", 0.77, 0.6406, 0.7923], ["Be", 0.4251, 0.348, 0.6603], ["La", 0.812, 0.9727, 0.9276], ["La", 0.7045, 0.0076, 0.6825], ["O", 0.9769, 0.4868, 0.9633], ["O", 0.9915, 0.0097, 0.642], ["O", 0.1762, 0.8386, 0.6434], ["La", 0.6622, 0.3835, 0.7127], ["La", 0.9283, 0.76, 0.7289], ["Be", 0.681, 0.6895, 0.8744], ["O", 0.7983, 0.8464, 0.6938], ["Be", 0.7396, 0.0831, 0.8112], ["O", 0.8891, 0.1974, 0.7366], ["Be", 0.0583, 0.4152, 0.6624], ["O", 0.6332, 0.8049, 0.6436], ["O", 0.7364, 0.9498, 0.7897], ["O", 0.0269, 0.0023, 0.9607], ["Be", 0.3608, 0.5001, 0.9528], ["O", 0.4041, 0.4969, 0.8084], ["La", 0.8436, 0.4553, 0.7918], ["O", 0.1466, 0.5031, 0.8089], ["O", 0.1571, 0.6408, 0.9093], ["Be", 0.4, 0.8199, 0.6576], ["Be", 0.9501, 0.1276, 0.8617], ["O", 0.3528, 0.1933, 0.6449], ["O", 0.8768, 0.5519, 0.6898], ["Be", 0.3736, 0.517, 0.8876], ["La", 0.1087, 0.6107, 0.8587], ["O", 0.853, 0.1625, 0.6431], ["La", 0.4781, 0.3023, 0.9326], ["O", 0.1982, 0.3566, 0.9646], ["O", 0.9897, 0.1186, 0.6875], ["O", 0.353, 0.6708, 0.6429], ["La", 0.2319, 0.0221, 0.8699], ["O", 0.9389, 0.1937, 0.8927], ["O", 0.3173, 0.1513, 0.966], ["O", 0.1691, 0.8477, 0.9624], ["O", 0.3202, 0.8588, 0.8529], ["O", 0.3757, 0.4339, 0.7434], ["Be", 0.2106, 0.7795, 0.7423], ["Be", 0.0097, 0.5549, 0.7073], ["La", 0.1414, 0.2129, 0.7274], ["La", 0.323, 0.8908, 0.8015], ["O", 0.4913, 0.4877, 0.9657], ["O", 0.6543, 0.838, 0.9621], ["La", 0.9638, 0.9926, 0.8074], ["Be", 0.7243, 0.6153, 0.8249], ["O", 0.0849, 0.2518, 0.7793], ["La", 0.5563, 0.8632, 0.8506], ["O", 0.4948, 0.0107, 0.9637]]}, "structure_after_r2scan": {"lattice_angstrom": [[9.228, 5.328, 0.0], [-9.228, 5.328, 0.0], [0.0, 0.0, 45.113]], "sites_fractional": [["Si", 0.9998, 0.4985, 0.6062], ["Si", 0.1703, 0.8353, 0.6072], ["Si", 0.9971, 0.999, 0.6064], ["Si", 0.1619, 0.3337, 0.6077], ["Si", 0.335, 0.6655, 0.6064], ["Si", 0.3359, 0.1697, 0.6084], ["Si", 0.4987, 0.4976, 0.6064], ["Si", 0.6608, 0.8276, 0.6081], ["Si", 0.4988, 0.9977, 0.6073], ["Si", 0.6721, 0.3412, 0.6095], ["Si", 0.8419, 0.6698, 0.6069], ["Si", 0.8335, 0.1652, 0.6072], ["C", 0.168, 0.6667, 0.5938], ["C", 0.3348, 0.0028, 0.594], ["C", 0.1671, 0.1684, 0.5946], ["C", 0.3312, 0.4978, 0.5934], ["C", 0.4993, 0.8327, 0.5925], ["C", 0.5023, 0.3336, 0.5939], ["C", 0.6691, 0.6651, 0.5945], ["C", 0.8286, 0.9961, 0.5934], ["C", 0.6667, 0.1687, 0.5956], ["C", 0.8358, 0.5017, 0.5927], ["C", 0.004, 0.8367, 0.593], ["C", 0.9983, 0.3323, 0.5926], ["Si", 0.1669, 0.6667, 0.5517], ["Si", 0.3334, 0.0007, 0.5518], ["Si", 0.167, 0.1673, 0.552], ["Si", 0.3322, 0.4991, 0.5515], ["Si", 0.5001, 0.8334, 0.5513], ["Si", 0.5008, 0.3332, 0.5519], ["Si", 0.6674, 0.6665, 0.552], ["Si", 0.8316, 0.9987, 0.5517], ["Si", 0.6666, 0.1673, 0.5524], ["Si", 0.8333, 0.4999, 0.5514], ["Si", 0.0007, 0.834, 0.5514], ["Si", 0.9996, 0.3329, 0.5513], ["C", 0.1667, 0.5, 0.5378], ["C", 0.3333, 0.8333, 0.5378], ["C", 0.1667, 1.0, 0.5378], ["C", 0.3333, 0.3333, 0.5378], ["C", 0.5, 0.6667, 0.5378], ["C", 0.5, 0.1667, 0.5378], ["C", 0.6667, 0.5, 0.5378], ["C", 0.8333, 0.8333, 0.5378], ["C", 0.6667, 1.0, 0.5378], ["C", 0.8333, 0.3333, 0.5378], ["C", 0.0, 0.6667, 0.5378], ["C", 0.0, 0.1667, 0.5378], ["Si", 0.1667, 0.5, 0.4958], ["Si", 0.3333, 0.8333, 0.4958], ["Si", 0.1667, 1.0, 0.4958], ["Si", 0.3333, 0.3333, 0.4958], ["Si", 0.5, 0.6667, 0.4958], ["Si", 0.5, 0.1667, 0.4958], ["Si", 0.6667, 0.5, 0.4958], ["Si", 0.8333, 0.8333, 0.4958], ["Si", 0.6667, 1.0, 0.4958], ["Si", 0.8333, 0.3333, 0.4958], ["Si", 0.0, 0.6667, 0.4958], ["Si", 0.0, 0.1667, 0.4958], ["C", 0.1667, 0.6667, 0.4818], ["C", 0.3333, 0.0, 0.4818], ["C", 0.1667, 0.1667, 0.4818], ["C", 0.3333, 0.5, 0.4818], ["C", 0.5, 0.8333, 0.4818], ["C", 0.5, 0.3333, 0.4818], ["C", 0.6667, 0.6667, 0.4818], ["C", 0.8333, 0.0, 0.4818], ["C", 0.6667, 0.1667, 0.4818], ["C", 0.8333, 0.5, 0.4818], ["C", 0.0, 0.8333, 0.4818], ["C", 0.0, 0.3333, 0.4818], ["Si", 0.1667, 0.6667, 0.44], ["Si", 0.3333, 0.0, 0.44], ["Si", 0.1667, 0.1667, 0.44], ["Si", 0.3333, 0.5, 0.44], ["Si", 0.5, 0.8333, 0.44], ["Si", 0.5, 0.3333, 0.44], ["Si", 0.6667, 0.6667, 0.44], ["Si", 0.8333, 0.0, 0.44], ["Si", 0.6667, 0.1667, 0.44], ["Si", 0.8333, 0.5, 0.44], ["Si", 0.0, 0.8333, 0.44], ["Si", 0.0, 0.3333, 0.44], ["C", 1.0, 0.5, 0.4262], ["C", 0.1667, 0.8333, 0.4262], ["C", 0.0, 0.0, 0.4262], ["C", 0.1667, 0.3333, 0.4262], ["C", 0.3333, 0.6667, 0.4262], ["C", 0.3333, 0.1667, 0.4262], ["C", 0.5, 0.5, 0.4262], ["C", 0.6667, 0.8333, 0.4262], ["C", 0.5, 1.0, 0.4262], ["C", 0.6667, 0.3333, 0.4262], ["C", 0.8333, 0.6667, 0.4262], ["C", 0.8333, 0.1667, 0.4262], ["Si", 1.0, 0.5, 0.3842], ["Si", 0.1667, 0.8333, 0.3842], ["Si", 0.0, 0.0, 0.3842], ["Si", 0.1667, 0.3333, 0.3842], ["Si", 0.3333, 0.6667, 0.3842], ["Si", 0.3333, 0.1667, 0.3842], ["Si", 0.5, 0.5, 0.3842], ["Si", 0.6667, 0.8333, 0.3842], ["Si", 0.5, 1.0, 0.3842], ["Si", 0.6667, 0.3333, 0.3842], ["Si", 0.8333, 0.6667, 0.3842], ["Si", 0.8333, 0.1667, 0.3842], ["C", 0.1667, 0.6667, 0.3702], ["C", 0.3333, 0.0, 0.3702], ["C", 0.1667, 0.1667, 0.3702], ["C", 0.3333, 0.5, 0.3702], ["C", 0.5, 0.8333, 0.3702], ["C", 0.5, 0.3333, 0.3702], ["C", 0.6667, 0.6667, 0.3702], ["C", 0.8333, 0.0, 0.3702], ["C", 0.6667, 0.1667, 0.3702], ["C", 0.8333, 0.5, 0.3702], ["C", 0.0, 0.8333, 0.3702], ["C", 0.0, 0.3333, 0.3702], ["H", 0.1667, 0.6667, 0.3465], ["H", 0.3333, 0.0, 0.3465], ["H", 0.1667, 0.1667, 0.3465], ["H", 0.3333, 0.5, 0.3465], ["H", 0.5, 0.8333, 0.3465], ["H", 0.5, 0.3333, 0.3465], ["H", 0.6667, 0.6667, 0.3465], ["H", 0.8333, 0.0, 0.3465], ["H", 0.6667, 0.1667, 0.3465], ["H", 0.8333, 0.5, 0.3465], ["H", 0.0, 0.8333, 0.3465], ["H", 0.0, 0.3333, 0.3465], ["Si", 0.9964, 0.4987, 0.0001], ["Si", 0.1657, 0.8337, 0.9999], ["Si", 0.0031, 0.9993, 0.9982], ["Si", 0.1703, 0.3354, 0.0011], ["Si", 0.3343, 0.6621, 0.0001], ["Si", 0.3299, 0.1636, 0.0025], ["Si", 0.5012, 0.4992, 0.0021], ["Si", 0.6627, 0.8331, 0.9986], ["Si", 0.4988, 0.0019, 0.0001], ["Si", 0.6669, 0.333, 0.0008], ["Si", 0.8311, 0.6671, 0.0001], ["Si", 0.8347, 0.1715, 0.9978], ["C", 0.1665, 0.6658, 0.0124], ["C", 0.3317, 0.9982, 0.0149], ["C", 0.1644, 0.1661, 0.0144], ["C", 0.335, 0.4999, 0.0156], ["C", 0.4978, 0.8332, 0.0135], ["C", 0.4999, 0.331, 0.0144], ["C", 0.666, 0.6687, 0.014], ["C", 0.8347, 0.0019, 0.0111], ["C", 0.668, 0.1668, 0.0137], ["C", 0.832, 0.5005, 0.0144], ["C", 0.9997, 0.8334, 0.0138], ["C", 0.0009, 0.334, 0.0135], ["Si", 0.1666, 0.6665, 0.0553], ["Si", 0.3328, 0.9991, 0.0561], ["Si", 0.1654, 0.1661, 0.0559], ["Si", 0.3336, 0.5003, 0.0565], ["Si", 0.4995, 0.833, 0.0554], ["Si", 0.5002, 0.3327, 0.0562], ["Si", 0.6666, 0.6675, 0.0557], ["Si", 0.8339, 0.0006, 0.0546], ["Si", 0.6672, 0.1665, 0.0555], ["Si", 0.8331, 0.5, 0.0559], ["Si", 1.0, 0.8336, 0.0555], ["Si", 0.9997, 0.333, 0.0555], ["C", 0.1667, 0.5, 0.0696], ["C", 0.3333, 0.8333, 0.0696], ["C", 0.1667, 1.0, 0.0696], ["C", 0.3333, 0.3333, 0.0696], ["C", 0.5, 0.6667, 0.0696], ["C", 0.5, 0.1667, 0.0696], ["C", 0.6667, 0.5, 0.0696], ["C", 0.8333, 0.8333, 0.0696], ["C", 0.6667, 1.0, 0.0696], ["C", 0.8333, 0.3333, 0.0696], ["C", 0.0, 0.6667, 0.0696], ["C", 0.0, 0.1667, 0.0696], ["Si", 0.1667, 0.5, 0.1116], ["Si", 0.3333, 0.8333, 0.1116], ["Si", 0.1667, 1.0, 0.1116], ["Si", 0.3333, 0.3333, 0.1116], ["Si", 0.5, 0.6667, 0.1116], ["Si", 0.5, 0.1667, 0.1116], ["Si", 0.6667, 0.5, 0.1116], ["Si", 0.8333, 0.8333, 0.1116], ["Si", 0.6667, 1.0, 0.1116], ["Si", 0.8333, 0.3333, 0.1116], ["Si", 0.0, 0.6667, 0.1116], ["Si", 0.0, 0.1667, 0.1116], ["C", 0.1667, 0.6667, 0.1256], ["C", 0.3333, 0.0, 0.1256], ["C", 0.1667, 0.1667, 0.1256], ["C", 0.3333, 0.5, 0.1256], ["C", 0.5, 0.8333, 0.1256], ["C", 0.5, 0.3333, 0.1256], ["C", 0.6667, 0.6667, 0.1256], ["C", 0.8333, 0.0, 0.1256], ["C", 0.6667, 0.1667, 0.1256], ["C", 0.8333, 0.5, 0.1256], ["C", 0.0, 0.8333, 0.1256], ["C", 0.0, 0.3333, 0.1256], ["Si", 0.1667, 0.6667, 0.1674], ["Si", 0.3333, 0.0, 0.1674], ["Si", 0.1667, 0.1667, 0.1674], ["Si", 0.3333, 0.5, 0.1674], ["Si", 0.5, 0.8333, 0.1674], ["Si", 0.5, 0.3333, 0.1674], ["Si", 0.6667, 0.6667, 0.1674], ["Si", 0.8333, 0.0, 0.1674], ["Si", 0.6667, 0.1667, 0.1674], ["Si", 0.8333, 0.5, 0.1674], ["Si", 0.0, 0.8333, 0.1674], ["Si", 0.0, 0.3333, 0.1674], ["C", 1.0, 0.5, 0.1813], ["C", 0.1667, 0.8333, 0.1813], ["C", 0.0, 0.0, 0.1813], ["C", 0.1667, 0.3333, 0.1813], ["C", 0.3333, 0.6667, 0.1813], ["C", 0.3333, 0.1667, 0.1813], ["C", 0.5, 0.5, 0.1813], ["C", 0.6667, 0.8333, 0.1813], ["C", 0.5, 1.0, 0.1813], ["C", 0.6667, 0.3333, 0.1813], ["C", 0.8333, 0.6667, 0.1813], ["C", 0.8333, 0.1667, 0.1813], ["Si", 1.0, 0.5, 0.2232], ["Si", 0.1667, 0.8333, 0.2232], ["Si", 0.0, 0.0, 0.2232], ["Si", 0.1667, 0.3333, 0.2232], ["Si", 0.3333, 0.6667, 0.2232], ["Si", 0.3333, 0.1667, 0.2232], ["Si", 0.5, 0.5, 0.2232], ["Si", 0.6667, 0.8333, 0.2232], ["Si", 0.5, 1.0, 0.2232], ["Si", 0.6667, 0.3333, 0.2232], ["Si", 0.8333, 0.6667, 0.2232], ["Si", 0.8333, 0.1667, 0.2232], ["C", 0.1667, 0.6667, 0.2372], ["C", 0.3333, 0.0, 0.2372], ["C", 0.1667, 0.1667, 0.2372], ["C", 0.3333, 0.5, 0.2372], ["C", 0.5, 0.8333, 0.2372], ["C", 0.5, 0.3333, 0.2372], ["C", 0.6667, 0.6667, 0.2372], ["C", 0.8333, 0.0, 0.2372], ["C", 0.6667, 0.1667, 0.2372], ["C", 0.8333, 0.5, 0.2372], ["C", 0.0, 0.8333, 0.2372], ["C", 0.0, 0.3333, 0.2372], ["H", 0.1667, 0.6667, 0.2609], ["H", 0.3333, 0.0, 0.2609], ["H", 0.1667, 0.1667, 0.2609], ["H", 0.3333, 0.5, 0.2609], ["H", 0.5, 0.8333, 0.2609], ["H", 0.5, 0.3333, 0.2609], ["H", 0.6667, 0.6667, 0.2609], ["H", 0.8333, 0.0, 0.2609], ["H", 0.6667, 0.1667, 0.2609], ["H", 0.8333, 0.5, 0.2609], ["H", 0.0, 0.8333, 0.2609], ["H", 0.0, 0.3333, 0.2609], ["Be", 0.0009, 0.1595, 0.6546], ["O", 0.7892, 0.0641, 0.8435], ["O", 0.3563, 0.4619, 0.9192], ["O", 0.9107, 0.4555, 0.7392], ["La", 0.3299, 0.0156, 0.6885], ["O", 0.2817, 0.0909, 0.7403], ["O", 0.5645, 0.0389, 0.8115], ["O", 0.8404, 0.1971, 0.9609], ["O", 0.0197, 0.7688, 0.8721], ["O", 0.8396, 0.3881, 0.9157], ["La", 0.3838, 0.8378, 0.9309], ["Be", 0.9406, 0.3441, 0.7236], ["O", 0.0699, 0.233, 0.8369], ["O", 0.7626, 0.7359, 0.845], ["Be", 0.2052, 0.3293, 0.8552], ["O", 0.2347, 0.0171, 0.9175], ["Be", 0.4424, 0.8056, 0.7209], ["O", 0.1305, 0.3267, 0.6449], ["Be", 0.4935, 0.6404, 0.658], ["O", 0.7867, 0.7572, 0.899], ["O", 0.9904, 0.4886, 0.643], ["O", 0.6614, 0.6087, 0.7289], ["O", 0.9866, 0.9909, 0.8635], ["Be", 0.3032, 0.5607, 0.8075], ["O", 0.0365, 0.4148, 0.6961], ["Be", 0.8169, 0.3423, 0.9505], ["O", 0.1261, 0.7071, 0.7142], ["O", 0.492, 0.6223, 0.6921], ["O", 0.3439, 0.3133, 0.8566], ["O", 0.6723, 0.3329, 0.964], ["Be", 0.0287, 0.7937, 0.6592], ["O", 0.3712, 0.8393, 0.7477], ["Be", 0.4968, 0.3257, 0.8594], ["O", 0.5934, 0.1346, 0.7076], ["La", 0.7457, 0.2401, 0.8751], ["Be", 0.6447, 0.726, 0.7079], ["O", 0.8704, 0.4358, 0.8427], ["O", 0.1248, 0.8088, 0.7663], ["O", 0.5069, 0.6009, 0.8685], ["Be", 0.4576, 0.4774, 0.8402], ["O", 0.6139, 0.2966, 0.7653], ["O", 0.8823, 0.6753, 0.6427], ["O", 0.5973, 0.8363, 0.7293], ["Be", 0.9028, 0.8198, 0.8704], ["O", 0.2208, 0.4618, 0.8719], ["O", 0.4293, 0.3421, 0.6939], ["Be", 0.1811, 0.0038, 0.951], ["O", 0.517, 0.2354, 0.8821], ["O", 0.4164, 0.8453, 0.6901], ["O", 0.4849, 0.9742, 0.6435], ["Be", 0.8513, 0.5145, 0.6559], ["O", 0.4115, 0.7225, 0.8062], ["Be", 0.4523, 0.4851, 0.7124], ["O", 0.3381, 0.6405, 0.9635], ["O", 0.0571, 0.8958, 0.6864], ["Be", 0.1621, 0.9813, 0.7644], ["O", 0.828, 0.6678, 0.9644], ["La", 0.5808, 0.6903, 0.7727], ["La", 0.4004, 0.2872, 0.7818], ["Be", 0.084, 0.3265, 0.8089], ["O", 0.593, 0.9414, 0.8982], ["O", 0.8296, 0.2192, 0.7922], ["La", 0.9578, 0.6688, 0.9272], ["O", 0.6959, 0.3771, 0.6452], ["La", 0.0826, 0.3913, 0.9247], ["La", 0.626, 0.0709, 0.7563], ["Be", 0.9317, 0.215, 0.7691], ["O", 0.2202, 0.0477, 0.7996], ["O", 0.4806, 0.492, 0.6429], ["O", 0.5923, 0.4464, 0.8365], ["O", 0.0103, 0.9719, 0.7563], ["Be", 0.9481, 0.9521, 0.6788], ["O", 0.7593, 0.6272, 0.7927], ["Be", 0.4226, 0.3437, 0.6602], ["La", 0.8104, 0.9676, 0.928], ["La", 0.7027, 0.0044, 0.682], ["O", 0.974, 0.4846, 0.9637], ["O", 0.9886, 0.007, 0.6424], ["O", 0.1745, 0.8375, 0.6438], ["La", 0.6593, 0.379, 0.7122], ["La", 0.9256, 0.7546, 0.728], ["Be", 0.6745, 0.6794, 0.8747], ["O", 0.7958, 0.8432, 0.6939], ["Be", 0.7326, 0.0737, 0.8114], ["O", 0.8861, 0.1924, 0.7366], ["Be", 0.0574, 0.413, 0.6622], ["O", 0.6298, 0.8026, 0.6441], ["O", 0.7278, 0.9372, 0.7905], ["O", 0.0236, 0.9996, 0.9613], ["Be", 0.357, 0.4987, 0.9534], ["O", 0.3936, 0.4823, 0.8093], ["La", 0.8428, 0.4498, 0.7913], ["O", 0.138, 0.4918, 0.809], ["O", 0.1564, 0.6371, 0.9098], ["Be", 0.4003, 0.8162, 0.6575], ["Be", 0.9433, 0.1184, 0.8621], ["O", 0.3508, 0.189, 0.6451], ["O", 0.8741, 0.5466, 0.6898], ["Be", 0.3668, 0.511, 0.888], ["La", 0.1039, 0.6049, 0.8591], ["O", 0.852, 0.1617, 0.6435], ["La", 0.4739, 0.3028, 0.9331], ["O", 0.1952, 0.3555, 0.9651], ["O", 0.9865, 0.1154, 0.6877], ["O", 0.3501, 0.6664, 0.6432], ["La", 0.2258, 0.0141, 0.87], ["O", 0.934, 0.1856, 0.8933], ["O", 0.3144, 0.1482, 0.9663], ["O", 0.1664, 0.8457, 0.963], ["O", 0.3137, 0.8498, 0.8526], ["O", 0.3758, 0.4301, 0.7439], ["Be", 0.206, 0.7725, 0.7422], ["Be", 0.0083, 0.5499, 0.7068], ["La", 0.1379, 0.2046, 0.7275], ["La", 0.319, 0.8805, 0.801], ["O", 0.4881, 0.4866, 0.966], ["O", 0.6538, 0.8382, 0.9627], ["La", 0.9568, 0.9847, 0.8076], ["Be", 0.7169, 0.6015, 0.8256], ["O", 0.0786, 0.2421, 0.7796], ["La", 0.5518, 0.8558, 0.8507], ["O", 0.4921, 0.0063, 0.9642]]}, "definitions": "The barrier for holes is the channel's valence edge less the insulator's, and that for electrons is the insulator's conduction edge less the channel's. By our own rule, the glass's valence edge passes over one filled level for every 20 anions, which in oxides usually puts it 0.2 to 0.7 eV under the highest, and with nitrogen can put it further. Its conduction edge passes over up to as many empty levels that are spread over fewer than ten atoms.", "run_times": ["r²SCAN and HSE06 on the channel's crystal (8 atoms): 8 s on 16 vCPUs (Intel Xeon).", "melt, quench and vibrations of the glass with PET-MAD, 6 runs (121 atoms): 1,888 to 3,531 s each on 4 vCPUs (AMD EPYC, Intel Xeon).", "r²SCAN relaxation of the glass in the DFT code, 6 runs (121 atoms): 125 to 384 s each on 16 vCPUs (AMD EPYC, Intel Xeon).", "levels of the glass in the DFT code, once with HSE06 and twice with dielectric-dependent PBE0, 6 runs (121 atoms): 211 to 753 s each on 16 vCPUs (AMD EPYC, Intel Xeon).", "melt and quench of the insulator on the channel with PET-MAD, 10 runs (290 atoms): 890 to 1,743 s each on 16 vCPUs (AMD EPYC, Intel Xeon).", "r²SCAN relaxation of the stack in the DFT code, 10 runs (386 atoms): 164 to 440 s each on 16 vCPUs (AMD EPYC, Intel Xeon)."]}